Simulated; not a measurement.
{"formula": "RbK2NpO5", "space_group": "Immm", "property": "orbital make-up of the electronic states", "method": {"name": "r²SCAN, with Löwdin's projections of the states", "program": "our DFT code", "known_error": "In our tests on 61 crystals, our DFT code and VASP agreed within 0.05 eV on a centre and 1 point on a share nine times in ten, but another choice of orbitals often changes a share by 10 to 60% of itself, and typically moves a centre by 0.1 eV, or by 0.3 for an early metal's d and 0.7 for a metal's p."}, "notes": ["Our DFT code projects the states on free atoms' orbitals, made orthogonal by Löwdin's method, and our own script averages over energy, so counts and shares are approximate.", "A shell's centre is the mean energy of the middle 80% of its filled states, over all its element's atoms, and its marks are the means around their 10% and 90% points. Its count includes its share of the bonds, so a formally empty shell has one too.", "What a shell has below the lowest energy that is counted, as in the 2s bands of N, O and F, is left out, so its count can be short.", "Energies are from the valence-band top, and states are counted down to −12 eV, or −17 for Rb 4p and K 3p. A shell may have gaps between its marks, so its centre is a mean and needn't be a level. Weight in a distant band can pull a mark far out, and the centre too.", "In reality the 5f states of Np are much changed by spin–orbit coupling and by correlation, which are left out, so their figures are only a rough guide.", "The shares of the highest filled and the lowest empty state are means over any states that are degenerate with them. Those within 0.3 eV can differ, since a flatter band nearby can outweigh that state.", "The rest of the states lies in shells that aren't named, such as most elements' outer s, or in no orbital, as between the atoms. Most metals' empty p shells aren't projected on, so their neighbours' counts and shares take in part of that weight.", "The d shell of Np is wide enough to take in part of the neighbours' states, so its weight in the filled states can be too high.", "These states are calculated without spin–orbit coupling, which would split Rb 4p.", "The remaining notes are on the crystal's structure and ground state.", "Where empty 5f levels set the gap, that in r²SCAN can be far narrower than a hybrid functional's, and we haven't tested it against measurement.", "With spin–orbit coupling a gap in r²SCAN is usually too narrow, so it needn't be nearer the real one than the gap without."], "structure": {"cell": {"a": 4.338, "b": 6.308, "c": 12.246}, "sites": [["Rb", "2a", 0, 0, 0], ["K", "4j", 0.5, 0, 0.2751], ["Np", "2c", 0.5, 0.5, 0], ["O", "2d", 0.5, 0, 0.5], ["O", "8l", 0, 0.2153, 0.3862]], "relaxed_in": "r²SCAN", "starting_structure": "a calculated one from the Alexandria database"}, "values": {"filled_shells": {"Rb 4p": {"electrons_per_atom": 6.0, "centre_eV": -9.66, "lower_mark_eV": -9.8, "upper_mark_eV": -9.5}, "K 3p": {"electrons_per_atom": 6.0, "centre_eV": -12.23, "lower_mark_eV": -12.4, "upper_mark_eV": -12.1}, "Np 6d": {"electrons_per_atom": 1.8, "centre_eV": -3.14, "lower_mark_eV": -3.6, "upper_mark_eV": -2.4}, "Np 5f": {"electrons_per_atom": 3.5, "centre_eV": -1.99, "lower_mark_eV": -2.7, "upper_mark_eV": -0.5}, "O 2p": {"electrons_per_atom": 4.7, "centre_eV": -1.96, "lower_mark_eV": -3.3, "upper_mark_eV": -0.3}}, "shares_within_0.3_eV_of_the_valence_band_top_percent": {"O 2p": 80, "Np 5f": 10, "the rest": 9}, "shares_within_0.3_eV_of_the_conduction_band_bottom_percent": {"Np 5f": 100}, "shares_of_the_highest_filled_state_percent": {"O 2p": 78, "Np 5f": 12, "the rest": 10}, "shares_of_the_lowest_empty_state_percent": {"Np 5f": 100}}, "ground_state": {"method": "r²SCAN", "program": "our DFT code", "energy_above_hull_meV_per_atom": 0, "magnetic_order": "none"}, "notes_on_the_results": {"notes": ["The highest energy at which Rb 4p holds most of the states is −9.50 eV, and the next band begins 5.65 eV above that. The highest energy at which K 3p holds most of the states is −12.00 eV, and the next band begins 2.20 eV above that."]}, "run_times": {"this_property": ["Our DFT code, r²SCAN single point with density of states (9 atoms, 6×6×6 k-mesh, 14×14×14 k-mesh for the density of states): 31 s on 16 vCPUs (Intel Xeon)."]}}